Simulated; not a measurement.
{"formula": "Ba(O2)F", "space_group": "Cm", "property": "band gap and magnetic moments under pressure", "method": {"name": "r²SCAN, from cells of slightly less and more volume with the shape and atoms relaxed, at 0 K", "program": "dft", "known_error": "In our tests of r²SCAN on nine mostly stiff crystals without moments, the gap's dE/d ln V was on average 1.0 eV from the measured one and its dE/dP 7 meV per GPa, though a soft crystal's error per GPa can be many times that, and those tests say nothing of a magnet's slopes."}, "notes": ["The remaining notes are on the crystal's structure and ground state.", "Where the moments lie on non-metals, the gap in r²SCAN can be far narrower than a hybrid functional's.", "r²SCAN can choose the wrong magnetic order, or give one to a crystal that really has none."], "caution": "The crystal's structure or ground state is in some doubt; see the notes after the results.", "structure": {"cell": {"a": 7.218, "b": 4.502, "c": 4.446, "beta": 111.68}, "sites": [["Ba", "2a", 0, 0, 0], ["O", "2a", 0.2473, 0, 0.6476], ["O", "2a", 0.377, 0, 0.4992], ["F", "2a", 0.6898, 0, 0.1521]], "relaxed_in": "r²SCAN", "starting_structure": "a calculated one from the Alexandria database"}, "values": {"gap_slope_with_pressure_meV_per_GPa": -128, "gap_slope_with_log_volume_eV": 3.31, "least_direct_gap_slope_with_log_volume_eV": 4.11, "log_moment_slope_with_log_volume": 0.08, "hydrostatic_bulk_modulus_GPa": 25.8}, "ground_state": {"method": "r²SCAN", "program": "dft", "energy_above_hull_meV_per_atom": 95, "band_gap_eV": 0.39, "magnetic_order": "ferromagnetic", "kind_of_order_is_decided_in_this_method": false}, "notes_on_the_results": {"notes": ["With 1% less and more volume (steps of 0.01 in ln V), and the shape and atoms relaxed, in the same magnetic order, the pressure changes by +0.26 and −0.26 GPa, which is a bulk modulus of 25.8 GPa. Each 1% of volume changes a by 0.43%, b by −0.05% and c by 0.50%, and the angles too.", "The r²SCAN gap changes by −34 meV when squeezed and by +33 meV when stretched, so dE/d ln V is 3.31 eV and dE/dP is −128.1 meV per GPa.", "The least direct gap changes by −42 meV when squeezed and by +41 meV when stretched, so its dE/d ln V is 4.11 eV and its dE/dP is −159.0 meV per GPa.", "The integral of the spin density's size, which is 0.27 μB per atom, changes by −0.08% when squeezed and by +0.08% when stretched, so d ln m/d ln V is 0.08. The net moment doesn't change.", "The remaining notes are on the crystal's structure and ground state.", "The crystal's relaxation began in space group R3m with 4 atoms in the primitive cell, and didn't keep that symmetry.", "The magnetic order is undecided, since the lowest states are too close to rank with confidence.", "The gap depends on the order: in r²SCAN and on the same k-points, another state, with opposed spins and no net moment, has a gap that is 0.18 eV wider."]}, "run_times": {"this_property": ["r²SCAN relaxation in a fixed cell, 9 runs (8 atoms, 288 k-points, spin-polarised): from 7 s (1 step) to 34 s (4 steps) on 16 vCPUs, summing to 2.6 min.", "r²SCAN single point, 3 runs (4 atoms, spin-polarised): from 27 s to 33 s (both of those: 576 k-points) on 4 vCPUs (Intel Xeon), summing to 87 s.", "r²SCAN single point with band energies, 3 runs (4 atoms, spin-polarised): from 48 s (576 k-points, bands at 117 k-points) to 49 s (567 k-points, bands at 120 k-points) on 4 vCPUs (Intel Xeon), summing to 2.4 min.", "Together these used 57 vCPU-minutes."]}}